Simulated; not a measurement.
{"formula": "C", "crystal": "diamond", "space_group": "Fd-3m", "property": "how much a point defect lowers the lattice thermal conductivity", "of": {"defect": "In on C's site", "site": "8a (0.125, 0.125, 0.125)", "charge": 1, "unpaired_electrons": 2, "guest's_distance_from_that_site_in_r²SCAN_Å": 0.03, "masses_amu": {"In": 114.8, "C": 12.0}, "1e20_per_cm3_as_percent_of_the_atoms": 0.056}, "series": ["Defects on C's site in diamond, at a charge of +1, as scatterers of heat", "In on C's site in diamond, at each charge, as a scatterer of heat", "In on C's site in different crystals, at a charge of +1, as a scatterer of heat"], "method": {"programs": "VASP 6.6.1 for the forces, phono3py 4.13 for three-phonon scattering and the Boltzmann equation, FourPhonon 1.3 for four-phonon scattering, and our own scripts for the sum over the three lowest branches, isotope scattering (by Tamura's formula), relaxations, force constants and T-matrix", "steps": ["The defect's spin and starting structure were taken from a separate search of ours in VASP, among several structures. By that search's energies in r²SCAN, set against HSE06's band edges, this is its stable charge for Fermi levels from 0.08 to 0.97 eV above the valence-band top, in a gap of 5.3 eV.", "It was relaxed in r²SCAN in supercells of 64 and 216 sites, and from r²SCAN's structure in HSE06 and in PBEsol in 64, each at that method's own lattice constants, in a uniform background charge, with its spin held. Its distances and stretching constants are given for the large supercell in r²SCAN, and for the small one in the other two. ", "In each of those, force constants were calculated for the guest and its first neighbours, and for any far-moved or spin-bearing atoms and their neighbours, by moves of ±0.02 Å, with symmetry used for equivalent atoms. HSE06 and PBEsol take the change from the small supercell to the large one from r²SCAN. Further out, to about 7 Å, the change in the force constants comes from the defect's strain and the pure crystal's third-order constants.", "Each phonon's rate of scattering is the T-matrix's, which holds to all orders for one defect in an endless crystal (after Mingo and others, 2010). It's averaged over the defect's orientations, multiplied by the concentration, and added to the phonon's other rates. A rate that is given for a frequency is a weighted mean over the phonons within about 12% of it, each scaled to it as the fourth power (or within about 20% and as the square, for the pure crystal's). So near a sharp resonance it can be far from the rate at that very frequency. Mass and bonds interfere, so their separate parts don't add up to the whole. A resonance here is a frequency at which one scattering channel's phase shift rises through an odd multiple of π/2, where that channel scatters as strongly as it can. It may be sharp or very broad, and is counted only if the shift goes on by at least 0.1π before it falls back. The shifts are found with the crystal's spectrum smoothed over about 0.2% of its highest frequency, so a resonance that needs a sharper feature of that spectrum, such as a flat band's edge, isn't counted. In 200 tests on coarser grids of frequencies and wavevectors, 96% gave the same result within 3%. In the others the lowest resonance moved by up to 60%, or was found on only one grid.", "The pure crystal was relaxed in each method, at 0 K and with no thermal expansion. HSE06's was relaxed in r²SCAN with the hybrid's change in the forces and stress added, as found in a supercell of 64 atoms.", "Its harmonic force constants come from moving each atom by ±0.02 Å, in r²SCAN in a supercell of 216 atoms. HSE06's and PBEsol's are those, plus the method's own difference from r²SCAN in 64 atoms. Each supercell has one k-point, away from Γ, and a cutoff of 420 eV.", "Its third- and fourth-order constants were fitted to the forces in small, randomly shaken supercells, in r²SCAN and in PBEsol. HSE06 has no fit of its own. It takes r²SCAN's, with the third order multiplied by 1.06, the ratio of the two methods' cubic forces in one shaken supercell.", "The conductivity is the lattice's alone, with three-phonon, four-phonon and natural isotope scattering, and is a mean over directions unless one is named. Relaxation times were summed over a mesh of 29,791 wavevectors, except in the three lowest branches, which our own script summed over 6,000 distinct ones that crowd towards Γ. There the three- and four-phonon rates are interpolated, with the three-phonon ones near Γ calculated on meshes two and four times as fine. For longer waves than were calculated, both are taken to fall as the square of the frequency. What the full solution of the Boltzmann equation adds to the relaxation times' result was taken from a mesh of 9,261 wavevectors, and the tunnelling between branches was added."], "known_error": "This method missed our pass mark against measurements at 300 K. For 11 impurities that give few free carriers, r²SCAN's added thermal resistivity is typically off by a factor of 1.6, either way, where the mark was 1.5. The worst three are off by 2.5 to 3, and the conductivity itself typically by 22%. Of 21 pairs of their samples that differ clearly, 15 are in the right order. A twelfth impurity gave no result. It's much worse for dopants that give free carriers. For five in Si, 3C-SiC and GaN, the measured added resistivity is typically four times r²SCAN's, and can be far more, probably because the carriers' own scattering is left out. So these values aren't those of a crystal with that many free carriers. The change in the force constants is cut off beyond the nearest atoms, in every method alike. Against r²SCAN's own forces for a frozen sound wave, on ten dopants, that put the bonds' part of the scattering off by about 10% in the middle of the acoustic band, and by a typical factor of 1.5 (2.7 at worst) at the lowest frequencies tested, either way. Against published calculations of 12 defects, r²SCAN's added resistivity is within 40% for nine. For three shallow dopants it's about two to four times smaller than theirs, which we haven't explained."}, "results": {"r²SCAN": {"mean_conductivity_at_300_K_without_free_carriers_W_per_m_K": {"pure": 2250, "1e17 per cm³": 2210, "1e18 per cm³": 1970, "1e19 per cm³": 1180, "1e20 per cm³": 349, "1e21 per cm³": 87.1}, "defects_per_cm3_that_lower_it_by": {"a tenth": 7.5e+17, "half": 1.1e+19}, "with_1e20_defects_per_cm3": {"fall_at_300_K_percent": 85, "added_thermal_resistivity_at_300_K_m_K_per_kW": 2.4, "conductivity_at_300_K_with_part_of_the_scattering_W_per_m_K": {"the change of mass alone": 515, "the change of the bonds alone": 464}, "other_conductivities_W_per_m_K": {"at 200 K": {"pure": 4770, "with_defects": 467}, "at 400 K": {"pure": 1540, "with_defects": 336}, "at 600 K": {"pure": 964, "with_defects": 319}, "with boundaries that limit free paths to 20 nm, at 300 K": {"pure": 77.9, "with_defects": 57.3}, "with boundaries that limit free paths to 100 nm, at 300 K": {"pure": 314, "with_defects": 136}, "with boundaries that limit free paths to 1000 nm, at 300 K": {"pure": 1220, "with_defects": 218}}, "below_which_half_of_the_heat_is_carried_by_relaxation_times_at_300_K": {"frequency_THz": {"pure": 14}, "free_path_nm": {"pure": 500}}, "mean_scattering_rates_of_phonons_at_300_K_per_ns": {"4 THz": {"by_the_defects": 21, "by_their_mass_alone": 5.6, "by_their_bonds_alone": 1.8, "in_the_pure_crystal": 4.3}, "6 THz": {"by_the_defects": 650, "by_their_mass_alone": 93, "by_their_bonds_alone": 11, "in_the_pure_crystal": 8.7}, "8 THz": {"by_the_defects": 100, "by_their_mass_alone": 930, "by_their_bonds_alone": 51, "in_the_pure_crystal": 13}, "12 THz": {"by_the_defects": 210, "by_their_mass_alone": 110, "by_their_bonds_alone": 320, "in_the_pure_crystal": 19}, "16 THz": {"by_the_defects": 190, "by_their_mass_alone": 61, "by_their_bonds_alone": 250, "in_the_pure_crystal": 21}, "24 THz": {"by_the_defects": 150, "by_their_mass_alone": 76, "by_their_bonds_alone": 130, "in_the_pure_crystal": 40}}}, "lowest_resonance": {"frequency_THz": 5.2}, "the_guest's_neighbours": [{"to": "1 C", "distance_Å": 1.88, "stretching_constant_eV_per_Å2": 32.1}, {"to": "3 C", "distance_Å": 1.93, "stretching_constant_eV_per_Å2": 20.1}], "C's_neighbours_in_the_pure_crystal": [{"to": "4 C", "distance_Å": 1.54, "stretching_constant_eV_per_Å2": 13.8}], "principal_stiffnesses_against_moving_that_atom_alone_eV_per_Å2": {"In": [33.8, 33.8, 48.8], "C in the pure crystal": [46.2, 46.2, 46.2]}}, "HSE06": {"mean_conductivity_at_300_K_without_free_carriers_W_per_m_K": {"pure": 2510, "1e17 per cm³": 2460, "1e18 per cm³": 2190, "1e19 per cm³": 1290, "1e20 per cm³": 383, "1e21 per cm³": 95.0}, "defects_per_cm3_that_lower_it_by": {"a tenth": 7e+17, "half": 1.1e+19}, "with_1e20_defects_per_cm3": {"fall_at_300_K_percent": 85, "added_thermal_resistivity_at_300_K_m_K_per_kW": 2.2, "conductivity_at_300_K_with_part_of_the_scattering_W_per_m_K": {"the change of mass alone": 550, "the change of the bonds alone": 531}, "other_conductivities_W_per_m_K": {"at 200 K": {"pure": 5440, "with_defects": 513}, "at 400 K": {"pure": 1700, "with_defects": 369}, "at 600 K": {"pure": 1060, "with_defects": 353}, "with boundaries that limit free paths to 20 nm, at 300 K": {"pure": 79.3, "with_defects": 59.1}, "with boundaries that limit free paths to 100 nm, at 300 K": {"pure": 323, "with_defects": 143}, "with boundaries that limit free paths to 1000 nm, at 300 K": {"pure": 1300, "with_defects": 233}}, "below_which_half_of_the_heat_is_carried_by_relaxation_times_at_300_K": {"frequency_THz": {"pure": 14}, "free_path_nm": {"pure": 580}}, "mean_scattering_rates_of_phonons_at_300_K_per_ns": {"4 THz": {"by_the_defects": 19, "by_their_mass_alone": 5.2, "by_their_bonds_alone": 1.6, "in_the_pure_crystal": 3.3}, "6 THz": {"by_the_defects": 640, "by_their_mass_alone": 81, "by_their_bonds_alone": 9.9, "in_the_pure_crystal": 6.9}, "8 THz": {"by_the_defects": 99, "by_their_mass_alone": 940, "by_their_bonds_alone": 42, "in_the_pure_crystal": 11}, "12 THz": {"by_the_defects": 190, "by_their_mass_alone": 120, "by_their_bonds_alone": 310, "in_the_pure_crystal": 17}, "16 THz": {"by_the_defects": 190, "by_their_mass_alone": 62, "by_their_bonds_alone": 250, "in_the_pure_crystal": 19}, "24 THz": {"by_the_defects": 150, "by_their_mass_alone": 75, "by_their_bonds_alone": 130, "in_the_pure_crystal": 38}}}, "lowest_resonance": {"frequency_THz": 5.3}, "the_guest's_neighbours": [{"to": "1 C", "distance_Å": 1.86, "stretching_constant_eV_per_Å2": 33.5}, {"to": "3 C", "distance_Å": 1.91, "stretching_constant_eV_per_Å2": 23.8}], "C's_neighbours_in_the_pure_crystal": [{"to": "4 C", "distance_Å": 1.53, "stretching_constant_eV_per_Å2": 15.6}], "principal_stiffnesses_against_moving_that_atom_alone_eV_per_Å2": {"In": [34.3, 34.3, 49.9], "C in the pure crystal": [48.9, 48.9, 48.9]}}, "PBEsol": {"mean_conductivity_at_300_K_without_free_carriers_W_per_m_K": {"pure": 2220, "1e17 per cm³": 2180, "1e18 per cm³": 1950, "1e19 per cm³": 1170, "1e20 per cm³": 351, "1e21 per cm³": 86.0}, "defects_per_cm3_that_lower_it_by": {"a tenth": 7.5e+17, "half": 1.2e+19}, "with_1e20_defects_per_cm3": {"fall_at_300_K_percent": 84, "added_thermal_resistivity_at_300_K_m_K_per_kW": 2.4, "conductivity_at_300_K_with_part_of_the_scattering_W_per_m_K": {"the change of mass alone": 515, "the change of the bonds alone": 460}, "other_conductivities_W_per_m_K": {"at 200 K": {"pure": 4770, "with_defects": 466}, "at 400 K": {"pure": 1510, "with_defects": 339}, "at 600 K": {"pure": 934, "with_defects": 321}, "with boundaries that limit free paths to 20 nm, at 300 K": {"pure": 79.5, "with_defects": 58.9}, "with boundaries that limit free paths to 100 nm, at 300 K": {"pure": 319, "with_defects": 140}, "with boundaries that limit free paths to 1000 nm, at 300 K": {"pure": 1210, "with_defects": 224}}, "below_which_half_of_the_heat_is_carried_by_relaxation_times_at_300_K": {"frequency_THz": {"pure": 14}, "free_path_nm": {"pure": 490}}, "mean_scattering_rates_of_phonons_at_300_K_per_ns": {"4 THz": {"by_the_defects": 26, "by_their_mass_alone": 6.1, "by_their_bonds_alone": 2.2, "in_the_pure_crystal": 4.1}, "6 THz": {"by_the_defects": 590, "by_their_mass_alone": 110, "by_their_bonds_alone": 14, "in_the_pure_crystal": 8.2}, "8 THz": {"by_the_defects": 100, "by_their_mass_alone": 860, "by_their_bonds_alone": 67, "in_the_pure_crystal": 13}, "12 THz": {"by_the_defects": 210, "by_their_mass_alone": 100, "by_their_bonds_alone": 320, "in_the_pure_crystal": 19}, "16 THz": {"by_the_defects": 180, "by_their_mass_alone": 60, "by_their_bonds_alone": 230, "in_the_pure_crystal": 22}, "24 THz": {"by_the_defects": 140, "by_their_mass_alone": 80, "by_their_bonds_alone": 120, "in_the_pure_crystal": 42}}}, "lowest_resonance": {"frequency_THz": 5.2}, "the_guest's_neighbours": [{"to": "1 C", "distance_Å": 1.87, "stretching_constant_eV_per_Å2": 31.3}, {"to": "3 C", "distance_Å": 1.92, "stretching_constant_eV_per_Å2": 23.3}], "C's_neighbours_in_the_pure_crystal": [{"to": "4 C", "distance_Å": 1.54, "stretching_constant_eV_per_Å2": 14.2}], "principal_stiffnesses_against_moving_that_atom_alone_eV_per_Å2": {"In": [33.3, 33.3, 47.2], "C in the pure crystal": [45.1, 45.1, 45.1]}}}, "agreement": "At 300 K, 1e20 of these defects per cm³ lower the mean conductivity by 85% in r²SCAN, 85% in HSE06 and 84% in PBEsol. So the methods agree closely on the added resistivity, whose largest value is 1.09 times the smallest. Beside that of the C that it replaces, the guest's mean stiffness is 16% lower in r²SCAN, 19% lower in HSE06 and 16% lower in PBEsol. In every method the changes of mass and of the bonds scatter about equally. The lowest resonance is at 5.2 THz in r²SCAN, 5.3 THz in HSE06 and 5.2 THz in PBEsol.", "structure": {"host": {"cell_in_Å": {"r²SCAN": {"a": 3.561}, "HSE06": {"a": 3.543}, "PBEsol": {"a": 3.555}}, "sites_in_r²SCAN": [["C", "8a", 0.125, 0.125, 0.125]], "origin_choice": 2, "starting_structure": "a measured one from the Crystallography Open Database"}, "the_guest's_place_in_r²SCAN_as_fractions_of_the_cell": [0.121, 0.129, 0.129], "nearby_atoms_in_r²SCAN_in_Å_from_the_guest_with_x_along_a_and_y_in_the_plane_of_a_and_b": [["In", 0.0, 0.0, 0.0], ["C", -1.08, 1.08, 1.08], ["C", 1.13, -1.13, 1.07], ["C", 1.13, 1.07, -1.13], ["C", -1.07, -1.13, -1.13], ["C", -1.8, -1.84, -0.03], ["C", 1.84, 1.8, -0.03], ["C", 0.03, 1.8, -1.84], ["C", -1.8, -0.03, -1.84], ["C", 0.03, -1.84, 1.8], ["C", 1.84, -0.03, 1.8], ["C", -0.02, 1.83, 1.83], ["C", -1.83, 0.02, 1.83], ["C", -1.83, 1.83, 0.02], ["C", 0.0, -1.85, -1.85], ["C", 1.85, 0.0, -1.85], ["C", 1.85, -1.85, 0.0]]}, "notes": {"on all the methods": ["These values are for this defect alone, spread at random, with no clusters or precipitates. The higher concentrations may be far more than the crystal can dissolve.", "A charged defect comes with free carriers or with other defects that balance its charge, and their own scattering is left out, as is any heat that carriers conduct. For a shallow dopant, the free carriers can scatter more than the dopant does.", "Scattering by the defect's spin, or by its hopping between equivalent distortions, is left out.", "Spin–orbit coupling is left out.", "In r²SCAN, the added resistivity at 1e20 per cm³ changes by 1.4% without the finest mesh of wavevectors, by relaxation times.", "The pure crystal's own force constants and scattering rates were calculated once beforehand, in 65 core-hours, which the runs below leave out.", "VASP prints its BRMIX warning once in a charged cell's first, rough run, since that starts from neutral atoms' density. That one is harmless."]}, "run_times": ["r²SCAN relaxation in VASP, 2 runs (64 to 216 atoms): 266 to 681 s each on 32 vCPUs (AMD EPYC, Intel Xeon).", "r²SCAN relaxation in VASP, 2 runs (64 atoms): 33 to 191 s each on 16 vCPUs (AMD EPYC, Intel Xeon).", "r²SCAN force constants in VASP (64 atoms): 988 s on 16 vCPUs (AMD EPYC).", "the change in the force constants, and the supercell's stability, 4 runs: 1 to 2 s each on 4 vCPUs (AMD EPYC, Intel Xeon).", "r²SCAN force constants in VASP, 6 runs (216 atoms): 755 to 1,510 s each on 32 vCPUs (AMD EPYC, Intel Xeon).", "the T-matrix, and the Boltzmann equation in phono3py, 3 runs: 303 to 437 s each on 16 vCPUs (AMD EPYC, Intel Xeon).", "the scattering's phase shifts, for any resonances, 3 runs: 90 to 97 s each on 16 vCPUs (AMD EPYC).", "HSE06 relaxation in VASP (64 atoms): 332 s on 16 vCPUs (AMD EPYC).", "HSE06 single point, with the orbitals' phases, in VASP (64 atoms): 176 s on 16 vCPUs (Intel Xeon).", "HSE06 force constants in VASP (64 atoms): 2,501 s on 16 vCPUs (AMD EPYC).", "PBEsol relaxation in VASP (64 atoms): 74 s on 16 vCPUs (AMD EPYC).", "PBEsol force constants in VASP (64 atoms): 351 s on 16 vCPUs (Intel Xeon)."]}